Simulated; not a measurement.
{"reaction": "[InCl2(OEt)]2 → 2 InCl2(OEt)", "what": "Splitting the dimer of dichloro(ethoxo)indium, in the gas", "ligands": {"OEt": "ethoxo"}, "about": "Each species is calculated as one uncharged molecule in vacuum, in its lowest form found, whatever its form in a real solid, liquid or vapour. Molecules are chosen to fill series, and some have never been made.", "series": ["Splitting the dimer of MCl2(OEt), in the gas", "Splitting the dimer of In(OEt)Z2, in the gas", "Splitting the dimer of InCl2Z, in the gas"], "method": {"program": "The DFT code, in Gaussian basis sets, with all electrons and scalar relativity (X2C).", "structures": "Shapes, conformers and spins were searched with the learned potential OrbMol-v2. The lowest few of each spin were then relaxed in PBE0-D3(BJ), which also gave the harmonic vibrations. That used x2c-TZVPPall on C and H, and the energies' basis on other atoms.", "energies": "Single points on those structures, each with a search for lower electronic states, in x2c-TZVPPall (quadruple zeta from K on) with added diffuse functions, and with no counterpoise correction. Open shells are unrestricted, and so is a singlet where that lowers it. Each species has the spin that is lowest in ωB97M-V, which is the main method. ωB97M(2) is a double hybrid.", "CCSD(T)": "On restricted Hartree–Fock orbitals, in x2c-TZVPPall, plus MP2's change on going to x2c-QZVPPall with added diffuse functions. Hf to Hg instead have cc-pwCVTZ-PP and cc-pwCVQZ-PP, with core potentials. The valence is correlated, with any shells just under it, and the rest is frozen. It isn't extrapolated to a complete basis.", "thermal_terms": "An ideal gas at 1 bar, of rigid rotors with PBE0-D3(BJ)'s unscaled harmonic vibrations. The entropy of modes under about 100 cm⁻¹ is damped by Grimme's formula. Only one conformer counts, so entropies and free energies of floppy molecules are rough. All the methods share these terms, and the spin–orbit shift.", "charges_and_bond_orders": "Intrinsic charges and spin populations come from the DFT code's own form of intrinsic atomic orbitals, and bond orders are Wiberg–Mayer indices in similar orbitals.", "spin_orbit_coupling": "Its shift is that of self-consistent two-component PBE0, in a triple-zeta basis with spin–orbit core potentials on heavy atoms. A light degenerate radical has its first-order lowering instead, and a free F, Cl or Br atom has its hydride's shift plus that lowering (an atom's from the DFT code's built-in PBE atom)."}, "check_against_measurements": "This reaction counts as unchecked, as the check had too few cases like it. On 20 measured enthalpies of splitting dimers (halides of Li, Na, K, Al, Ga, In, Sn and Fe, and Al2Me6), ωB97M-V is off by a mean of 5 kJ/mol (3.1%), and passes the marks that were set beforehand.", "check_of_the_search": "Of 139 random reactions that were searched again, with 2.5 times the effort and other random starts, 0 of 263 species and 2 of 32 saddles came out over 4 kJ/mol lower. The largest fall in a barrier was 41 kJ/mol (13%). The reaction enthalpies moved by a mean of 0.1 kJ/mol (0.04%). That leaves out 1 whose repeat hadn't ended.", "products_less_reactants": {"enthalpy_at_298_K_kJ_per_mol": {"ωB97M-V": 245.7, "PBE0-D3(BJ)": 231.8, "r²SCAN-D4": 236.6, "ωB97M(2)": 247.9, "CCSD(T)": 248.7}, "agreement": "The 5 values agree on its sign. They span 17 kJ/mol, or 7% of ωB97M-V's.", "its_parts_kJ_per_mol": {"ωB97M-V electronic energy": 253.2, "spin–orbit shift": -0.3, "PBE0-D3(BJ) zero-point energy": -5.9, "heating to 298 K": -1.3}, "PBE0-D3(BJ)_entropy_at_298_K_J_per_mol_K": 210, "ωB97M-V_Gibbs_energy_at_1_bar_kJ_per_mol": {"298 K": 183, "500 K": 138, "700 K": 94}, "D3(BJ)_dispersion's_part_of_PBE0's_value_kJ_per_mol": 25.5}, "ceilings_on_the_rate": {"method": "A rough ceiling, as no path was searched: the equilibrium constant, times the rate at which the two products would rejoin if every collision of hard spheres 5 Å across did so, and at most kT/h. A barrier to rejoining, a change of spin or the need to line up makes the real rate lower, perhaps by powers of ten. It's the forward rate alone, in the high-pressure limit, so a small molecule at a reactor's pressure can be far slower, and a surface far faster. The rates aren't checked against measurements, and an error of 10 kJ/mol changes one 8-fold at 300 °C. The methods share their entropies, whose error can be tenfold too, and isn't in the spread.", "200 °C": {"log10_of_the_rate_per_s": {"ωB97M-V": -6.7, "PBE0-D3(BJ)": -5.1, "r²SCAN-D4": -5.7, "ωB97M(2)": -6.9, "CCSD(T)": -7.0}, "spread_across_methods_in_powers_of_ten": 1.9, "in_ωB97M-V": {"set_by": "the products' parting", "ΔH_kJ_per_mol": 243, "log10_of_the_prefactor_of_exp(−ΔH/RT)_per_s": 20.2}}, "300 °C": {"log10_of_the_rate_per_s": {"ωB97M-V": -1.9, "PBE0-D3(BJ)": -0.7, "r²SCAN-D4": -1.1, "ωB97M(2)": -2.1, "CCSD(T)": -2.2}, "spread_across_methods_in_powers_of_ten": 1.5, "in_ωB97M-V": {"set_by": "the products' parting", "ΔH_kJ_per_mol": 242, "log10_of_the_prefactor_of_exp(−ΔH/RT)_per_s": 20.1}}, "400 °C": {"log10_of_the_rate_per_s": {"ωB97M-V": 1.4, "PBE0-D3(BJ)": 2.5, "r²SCAN-D4": 2.1, "ωB97M(2)": 1.2, "CCSD(T)": 1.2}, "spread_across_methods_in_powers_of_ten": 1.3, "in_ωB97M-V": {"set_by": "the products' parting", "ΔH_kJ_per_mol": 240, "log10_of_the_prefactor_of_exp(−ΔH/RT)_per_s": 20.0}}}, "species": [{"species": "[InCl2(OEt)]2", "name": "dichloro(ethoxo)indium dimer", "formula": "C4H10Cl4In2O2", "spin": "singlet", "starts_relaxed": {"by the learned potential": 64, "by DFT, until clearly higher": 2}, "in_PBE0-D3(BJ)": {"bonds_to_the_centre": [{"ligand": "Cl", "count": 4, "distances_Å": {"In–Cl": 2.309}, "bond_order": 0.9, "relaxed_force_constant_N_per_m": 218, "ligand's_intrinsic_charge_e": -0.37}, {"ligand": "OEt", "count": 2, "binds": "bridging", "distances_Å": {"In–O": [2.111, 2.114]}, "sum_of_those_bonds'_orders": 0.9, "ligand's_intrinsic_charge_e": -0.37}], "angles_degrees": {"Cl–In–Cl": [124], "Cl–In–O": [108, 109, 113, 115], "O–In–O": [79]}, "distance_between_the_centres_Å": 3.27, "bond_order_between_the_centres": 0.02, "centre's_charge_e": {"intrinsic": 1.11, "Bader": 1.77}, "dipole_moment_D": 0.02, "highest_filled_level_eV": -8.98, "orbital_gap_eV": 6.66, "zero_point_energy_kJ_per_mol": 383.9, "entropy_at_298_K_J_per_mol_K": 612, "strongest_harmonic_infrared_bands_[cm⁻¹,km/mol]": [[390, 126], [404, 85], [579, 182], [912, 104], [1082, 370]], "atoms_Å": "In 0.000 0.000 0.000; Cl 1.736 0.556 1.418; Cl 0.248 -0.267 -2.283; C -2.992 3.100 1.120; C -1.621 2.476 1.077; O -1.689 1.156 0.529; H -3.657 2.546 1.789; H -2.928 4.119 1.506; H -3.437 3.135 0.125; H -0.955 3.066 0.442; H -1.180 2.434 2.077; In -2.999 -0.328 1.262; Cl -3.231 -0.056 3.546; Cl -4.745 -0.888 -0.139; C -0.009 -3.428 0.142; C -1.379 -2.802 0.173; O -1.314 -1.484 0.726; H 0.664 -2.872 -0.518; H -0.070 -4.445 -0.249; H 0.426 -3.467 1.141; H -2.053 -3.394 0.799; H -1.809 -2.756 -0.832"}}, {"species": "InCl2(OEt)", "name": "dichloro(ethoxo)indium", "formula": "C2H5Cl2InO", "spin": "singlet", "starts_relaxed": {"by the learned potential": 32, "by DFT, until clearly higher": 2}, "in_PBE0-D3(BJ)": {"bonds_to_the_centre": [{"ligand": "Cl", "count": 1, "distances_Å": {"In–Cl": 2.294}, "bond_order": 0.94, "relaxed_force_constant_N_per_m": 230, "ligand's_intrinsic_charge_e": -0.34}, {"ligand": "Cl", "count": 1, "distances_Å": {"In–Cl": 2.312}, "bond_order": 0.89, "relaxed_force_constant_N_per_m": 213, "ligand's_intrinsic_charge_e": -0.37}, {"ligand": "OEt", "count": 1, "distances_Å": {"In–O": 1.961}, "bond_order": 0.8, "relaxed_force_constant_N_per_m": 311, "ligand's_intrinsic_charge_e": -0.42}], "angles_degrees": {"Cl–In–Cl": [120], "Cl–In–O": [119, 120]}, "centre's_charge_e": {"intrinsic": 1.13, "Bader": 1.69}, "dipole_moment_D": 1.85, "highest_filled_level_eV": -8.25, "orbital_gap_eV": 5.77, "zero_point_energy_kJ_per_mol": 189.0, "entropy_at_298_K_J_per_mol_K": 411, "strongest_harmonic_infrared_bands_[cm⁻¹,km/mol]": [[389, 75], [560, 53], [1098, 75], [1120, 104], [3008, 53]], "atoms_Å": "In 0.000 0.000 0.000; Cl -2.088 0.870 -0.382; Cl 1.088 0.422 1.996; C 3.141 -0.375 -1.405; C 2.201 -1.539 -1.190; O 0.842 -1.171 -1.329; H 3.003 0.386 -0.629; H 2.967 0.084 -2.379; H 4.183 -0.700 -1.356; H 2.382 -2.311 -1.946; H 2.392 -1.998 -0.212"}}], "notes_on_the_results": {"remarks": ["The dimer is bridged by 2 OEt."]}, "run_times": ["search over shapes, conformers and spins, with the learned potential OrbMol-v2, 2 runs (11 to 22 atoms): 51 to 266 s each on 4 vCPUs (AMD EPYC).", "PBE0-D3(BJ) relaxations and vibrations, in the DFT code (22 atoms): 618 s on 16 vCPUs (AMD EPYC).", "single points in four functionals, with PBE0's charges and bond orders, in the DFT code (22 atoms): 192 s on 16 vCPUs (AMD EPYC).", "PBE0-D3(BJ) relaxations and vibrations, in the DFT code (11 atoms): 301 s on 4 vCPUs (AMD EPYC).", "single points in four functionals, with PBE0's charges and bond orders, in the DFT code (11 atoms): 131 s on 4 vCPUs (AMD EPYC).", "PBE0 single points without and with spin–orbit coupling, in the DFT code (22 atoms): 44 s on 8 vCPUs (AMD EPYC).", "CCSD(T) in a triple-zeta basis, and MP2 in a quadruple-zeta one, in the DFT code (22 atoms): 61 s on one H200.", "PBE0 single points without and with spin–orbit coupling, in the DFT code (11 atoms): 19 s on 4 vCPUs (AMD EPYC).", "CCSD(T) in a triple-zeta basis, and MP2 in a quadruple-zeta one, in the DFT code (11 atoms): 70 s on 16 vCPUs (AMD EPYC)."]}